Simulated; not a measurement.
{"formula": "Mg3Bi2", "space_group": "P-3m1", "property": "relaxed structure and ground state", "method": {"name": "MS2", "program": "VASP 6.6.1", "in_general": "The crystal is relaxed with density functional theory in VASP, a plane-wave PAW code, using MS2, a meta-GGA functional, with spin. DFT starts from a learned potential's guess (PET-MAD or PET-OMat) where that lies near the starting structure, and from the starting structure too where the guess goes far. A few collinear magnetic orders are tried wherever a moment survives, and the relaxation keeps the starting symmetry unless such an order lowers it. All this is at 0 K, for perfectly ordered crystals, without zero-point energy, spin–orbit coupling, a Hubbard U or long-range dispersion forces. VASP gives the energies, forces and stresses, and our own optimiser moves the atoms and the cell, with the stress corrected for the finite cutoff. In our tests, runs on one structure settled in states up to 0.17 eV per atom apart, and volumes were up to 8% too small."}, "structure": {"cell": {"a": 4.662, "c": 7.323}, "sites": [["Mg", "1a", 0, 0, 0], ["Mg", "2d", "1/3", "2/3", 0.3716], ["Bi", "2d", "1/3", "2/3", 0.7824]], "relaxed_in": "MS2", "starting_structure": "a calculated one from the Materials Project", "before_relaxation": {"space_group": "P-3m1", "cell": {"a": 4.676, "c": 7.407}, "sites": [["Mg", "1a", 0, 0, 0], ["Mg", "2d", "1/3", "2/3", 0.37], ["Bi", "2d", "1/3", "2/3", 0.777]]}}, "values": {"volume_Å3_per_atom": 27.56, "density_g_per_cm3": 5.91, "formation_energy_eV_per_atom": -0.222, "band_gap_eV": 0.0, "magnetic_order": "none"}, "notes_on_the_results": {"notes": ["Relaxed Mg₃Bi₂: space group P-3m1, 5 atoms in the primitive cell, 27.56 Å³ per atom, 5.91 g/cm³", "Neighbours: Mg1 has 6 Bi at 3.13 Å [octahedron, angles 84 to 96°]. Mg2 has 4 Bi (3 at 2.92 and 1 at 3.01 Å) and 3 Mg at 3.28 Å. Bi has 7 Mg (3 at 2.92, 1 at 3.01 and 3 at 3.13 Å).", "Formation energy: −0.222 eV per atom, from hcp Mg (space group P6_3/mmc) and rhombohedral Bi (space group R-3m).", "Magnetism: no moments survive from a start with parallel spins.", "Band gap (MS2): none, as the valence and conduction bands overlap, by at least 0.13 eV. The density of states at the Fermi level, averaged over about 0.1 eV, is 0.05 per eV per atom."]}, "run_times": {"this_calculation": ["VASP, MS2 single point, 2 runs (5 atoms): 42 s (36 k-points, spin-polarised, light settings) and 81 s (450 k-points) on 4 vCPUs (AMD EPYC).", "The learned potential PET-OMat, finite-difference Hessian to precondition DFT's relaxation, 2 runs (5 atoms): 9 s each on 4 vCPUs.", "VASP, MS2 relaxation (5 atoms, 100 k-points, 4 steps): 3.0 min on 4 vCPUs (AMD EPYC).", "VASP, MS2 relaxation (5 atoms, 196 k-points, 3 steps): 1.9 min on 16 vCPUs (AMD EPYC).", "VASP, MS2 single point with band energies (5 atoms, 450 k-points, bands at 527 k-points): 8.4 min on 16 vCPUs (AMD EPYC).", "Together these used 3.1 vCPU-hours."]}}